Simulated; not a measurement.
{"property": "migration barrier of a dopant or an impurity", "host": "GaSb", "host_structure": "zinc-blende", "guest": "Br", "defect": "interstitial Br", "charge": -1, "unpaired_electrons": 0, "choice_of_charge": "A rough first look in r²SCAN tried the charges +1 and −1. This one was taken as the usual ion. It needn't be the stable one at a given Fermi level.", "definition": "The highest point of the lowest path that was found on which the guest can travel without end in at least one direction, counted from the defect's lowest form (a form is a relaxed local minimum), at a fixed charge and spin. As for diffusion in equilibrium, the path needn't pass through that form, though a guest that starts there has to get out of it first. The guest may take a host atom's site while that atom stays beside it (within 3.3 Å for the lowest form, unless the path has a lower one, and about 4.7 Å on the way, or 0.3 Å more in the larger cell). It leaves out the energy to form the defect, and any trapping at others.", "method": "Plane-wave PAW DFT in our DFT code, on the host's r²SCAN lattice, with the supercell fixed and all atoms free. Forms were relaxed from many starts and joined by climbing-image elastic bands, in r²SCAN at 420 eV, in 64 sites with 2×2×2 k-points. The search then went on from its low forms and hops in 128 sites with one mean-value k-point. In all it took 105 relaxations and 85 bands in r²SCAN. r²SCAN's barrier is from single points on the deciding structures, at 520 eV with 2×2×2 k-points. HSE06's adds to each of those the change from r²SCAN to HSE06 in the 64-site cell, where both relaxed the forms and the bands. HSE06 had no search of its own. The barrier has no spin polarisation. Single points at 420 eV, with the searches' k-points, then tested the lowest form and the highest saddle against r²SCAN's triplet and, if that lay under 2.5 eV above, against a start with opposite spins. Warnings about magnetism can come from those. A charged cell has a uniform background, and no correction, which would nearly cancel in a barrier. There is no zero-point, thermal, spin–orbit or added dispersion term.", "known_errors": "Against measured barriers of interstitials, r²SCAN missed 13 in covalent semiconductors, mostly silicon, by 0.11 eV on average (at worst 0.75 too low); 5 of H, Li and He in TiO₂, SnO₂ and In₂O₃ by 0.42 eV on average (at worst 1.15 too low); and 10 loosely measured ones, most in nitrides, by 0.43 eV on average (at worst 1.15 too low). HSE06 did about as well. None was of a halogen or in HfO₂, ZrO₂ or Al₂O₃, and a measured barrier can include trapping or be along a harder direction. The search can miss a lower form or path. A second one, with other random starts and twice the effort, moved 3 of 97 barriers by over 0.1 eV. VASP, on the same structures, came within 0.02 eV of 18 r²SCAN barriers of closed-shell defects in hosts with a gap, on average, and 0.11 at worst.", "doubts": ["Some of these results are doubtful; see the notes after them."], "migration_barrier_eV": {"r2SCAN": 0.86, "HSE06": 0.83}, "r2SCAN_barrier_is_for_travel": "in all three dimensions", "directions": {"about": "These are r²SCAN's as relaxed, and those by extent count from form A. Directions and planes are in the conventional cell, and stand for their equivalents, which together may span more dimensions than one path does. All but the lowest had a lighter search, and so are upper bounds.", "r2SCAN_barriers_by_extent_of_travel_eV": {"in all three dimensions": 0.96}}, "path": {"about": "Structures and energies here are r²SCAN's as relaxed, before the final single points, and energies count from form A. A letter stands for all of a form's copies by symmetry, and a hop may be taken either way. Up to five of the lowest forms are listed, with those on the path. Other atoms than those named may lie well off their sites. A hop's end can differ from its form's energy, since with few k-points the copies do, and since nearly alike structures count as one form.", "forms": {"A": {"r2SCAN_energy_eV": 0.0, "is": "Br between the sites. Nearest to the guest are 1 Ga at 2.46 Å and 2 Sb at 2.94 to 2.95 Å."}, "B": {"r2SCAN_energy_eV": 0.21, "is": "Br between the sites. Nearest to the guest are 4 Ga at 2.67 to 2.73 Å and 6 Sb at 3.19 to 3.20 Å."}, "C": {"r2SCAN_energy_eV": 0.22, "is": "Br between the sites, with a displaced Sb atom 3.0 Å from it. Nearest to the guest are 1 Ga at 2.35 Å."}, "D": {"r2SCAN_energy_eV": 0.28, "is": "Br between the sites. Nearest to the guest are 1 Ga at 2.43 Å and 1 Sb at 2.91 Å."}, "E": {"r2SCAN_energy_eV": 0.3, "is": "Br between the sites. Nearest to the guest are 1 Ga at 2.36 Å."}, "F": {"r2SCAN_energy_eV": 0.48, "is": "Br between the sites, with a displaced Ga atom 2.9 Å from it. Nearest to the guest are 1 Sb at 2.62 Å, 1 Ga at 2.88 Å and 1 Sb at 2.93 Å."}}, "hops": [{"hop": 1, "between": ["F", "A"], "largest_moves": "Ga by 1.4 Å and Br by 0.8 Å", "r2SCAN_energies_along_it_eV": [0.48, 0.5, 0.48, 0.26, 0.06, 0.0]}, {"hop": 2, "between": ["F", "C"], "largest_moves": "Br by 1.1 Å, Ga by 0.9 Å and Sb by 0.9 Å", "r2SCAN_energies_along_it_eV": [0.48, 0.54, 0.4, 0.32, 0.31, 0.32]}, {"hop": 3, "between": ["B", "C"], "largest_moves": "Br by 1.6 Å and Sb by 1.5 Å", "r2SCAN_energies_along_it_eV": [0.21, 0.31, 0.73, 0.96, 0.77, 0.47, 0.35, 0.3], "is_the_highest": true}], "a_sequence_of_hops_that_repeats": [1, 2, 3, 3, 2, 1], "at_the_highest_saddle": "Nearest to the guest are 1 Ga at 2.43 Å and 2 Ga at 2.86 to 3.01 Å."}, "r2SCAN_as_relaxed_by_sites_in_the_supercell_eV": {"64": 0.71, "128": 0.96, "64, for the larger cell's form and saddle": 0.71}, "structures": {"about": "The cells are the host's r²SCAN ones. The atoms are those within 4.5 Å of the guest, in Å from it, as r²SCAN relaxed them. The saddle needn't lie beside the lowest form.", "space_group": "F-43m (216)", "conventional_cell_ang": [[6.132, 0.0, 0.0], [0.0, 6.132, 0.0], [0.0, 0.0, 6.132]], "supercell_ang": [[0.0, 12.265, 12.265], [12.265, 0.0, 12.265], [12.265, 12.265, 0.0]], "lowest_form": ["Br 0.00 0.00 0.00", "Ga -0.33 2.43 -0.21", "Sb -2.11 -0.28 -2.02", "Sb 2.02 0.37 2.12", "Ga 0.16 -1.55 -2.81", "Ga -2.91 -1.53 0.26", "Sb 1.79 -2.85 -1.08", "Ga 3.32 -1.32 0.58", "Sb -1.20 -2.85 1.90", "Ga -2.05 2.31 -1.92", "Ga 0.46 -1.32 3.42", "Sb 1.95 3.27 -1.12", "Sb -1.24 3.26 2.07", "Ga 0.31 -4.46 0.43"], "highest_saddle": ["Br 0.00 0.00 0.00", "Ga -1.69 -0.37 -1.70", "Ga 1.85 -1.14 1.86", "Ga 1.73 2.08 -1.32", "Ga -1.35 2.09 1.75", "Sb 0.50 -2.98 0.52", "Sb -3.14 0.79 0.19", "Sb 0.21 0.79 -3.14", "Sb 3.30 0.54 0.27", "Sb 0.25 0.54 3.31", "Sb 0.21 3.65 0.22"]}, "notes_on_the_results": {"doubts": ["In r²SCAN, at the highest saddle, a mostly filled level lies 0.26 eV above the host's conduction edge, so with that method's gap the defect may not hold this charge there."]}, "warnings_in_any_run_including_those_set_aside": {"cutoff_below_recommended": "The cutoff of 420 eV is below the recommended 500 eV.", "barrier_in_doubt": "The path is highest at an end point, so it has no barrier, to the accuracy of force_tolerance.", "neb_end_point": "The last end point has a residual force of 0.144 eV/Å, so the barrier from this end point is underestimated.", "lost_moment": "An atom or the cell lost its initial magnetic moment."}, "run_times": ["a first look at one charge, with several r²SCAN relaxations side by side, in our DFT code (65 atoms): 1,018 s on 16 vCPUs (AMD EPYC).", "a stretch of the search, which is many r²SCAN relaxations and elastic bands, in our DFT code, 10 runs (65 to 129 atoms): 533 to 6,788 s each on 16 vCPUs (AMD EPYC).", "r²SCAN single point, in our DFT code, 2 runs (65 atoms): 59 to 78 s each on 16 vCPUs (AMD EPYC).", "r²SCAN single point, at the higher cutoff and on the finer mesh, in our DFT code, 4 runs (129 atoms): 218 to 288 s each on 16 vCPUs (AMD EPYC).", "relaxations in r²SCAN and then in HSE06, in our DFT code (65 atoms): 465 s on 16 vCPUs (AMD EPYC).", "elastic bands in r²SCAN and then in HSE06, with their ends' relaxations, in our DFT code, 3 runs (65 atoms): 948 to 2,065 s each on 32 vCPUs (AMD EPYC).", "HSE06 single point, in our DFT code (65 atoms): 384 s on 16 vCPUs (AMD EPYC).", "r²SCAN single points that test a closed shell against spin-polarised states, in our DFT code (129 atoms): 462 s on 16 vCPUs (AMD EPYC).", "r²SCAN and HSE06 single points that test a closed shell against spin-polarised states, in our DFT code, 2 runs (65 atoms): 1,925 to 2,842 s each on 16 vCPUs (AMD EPYC)."]}